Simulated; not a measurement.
{"formula": "SrGa2Ge2O8", "space_group": "P2_1/c", "property": "point defect", "of": {"defect": "Ga vacancy", "site": ["Ga", "4e", 0.4329, 0.0762, 0.7348]}, "method": {"name": "HSE06 supercell at one k-point, with the atoms held where r²SCAN left them after a search in PBEsol, and corrected for its size", "program": "VASP 6.6.1, with our DFT code for the band gap and the permittivities, and pydefect 0.10.1 for the correction", "known_error": "This sort of defect wasn't checked systematically, but donors' levels deeper than 0.1 eV were 0.3 eV from measured ones on average, and anion vacancies' 0.5 eV."}, "notes": ["Only the nearest neighbours are listed, so longer bonds may be left out.", "The remaining notes are on the crystal's structure and ground state.", "The gap in r²SCAN is typically 20 to 30% too narrow, by our tests."], "caution": "Some of these results are doubtful; see the notes after them.", "values": {"host_band_gap_eV": 5.15, "stable_charges": [3, 2, 1, -1, -3], "further_charges_may_be_stable": true, "transition_levels": [{"charges": "+3/+2", "above_valence_band_eV": null, "below_conduction_band_eV": null}, {"charges": "+2/+1", "above_valence_band_eV": 1.08, "below_conduction_band_eV": 4.06}, {"charges": "+1/-1", "above_valence_band_eV": 2.2, "below_conduction_band_eV": 2.94}, {"charges": "-1/-3", "above_valence_band_eV": 3.27, "below_conduction_band_eV": 1.88}]}, "structure": {"cell": {"a": 8.592, "b": 9.694, "c": 9.214, "beta": 90.51}, "sites": [["Sr", "4e", 0.2499, 0.0869, 0.1152], ["Ga", "4e", 0.069, 0.6934, 0.0532], ["Ga", "4e", 0.4329, 0.0762, 0.7348], ["Ge", "4e", 0.0618, 0.0799, 0.7428], ["Ge", "4e", 0.4411, 0.6986, 0.0575], ["O", "4e", 0.0166, 0.0789, 0.3089], ["O", "4e", 0.0666, 0.6271, 0.6183], ["O", "4e", 0.0697, 0.1976, 0.6001], ["O", "4e", 0.2448, 0.075, 0.8292], ["O", "4e", 0.2614, 0.6348, 0.0022], ["O", "4e", 0.4243, 0.1981, 0.5843], ["O", "4e", 0.433, 0.6296, 0.6174], ["O", "4e", 0.4809, 0.0917, 0.3055]], "relaxed_in": "r²SCAN", "starting_structure": "a measured one from the Crystallography Open Database"}, "ground_state": {"method": "r²SCAN", "program": "our DFT code", "energy_above_hull_meV_per_atom": 0, "magnetic_order": "none"}, "notes_on_the_results": {"notes": ["Charges from +3 to −3 were calculated, in a supercell of 104 atoms whose images lie 12.5 Å apart. There, at one mean-value k-point, away from Γ, VASP relaxed 60 defect structures with PBEsol, and then, with r²SCAN, the best at each charge that the defect held. A relaxation stops, often at its first step in the second functional, once it is predicted to gain under 4 meV more in the first or 8 meV in the second, and that gain is counted. One that runs out of steps may have up to 50 meV left. The size correction (after Kumagai and Oba) uses a static permittivity of 7.0 to 7.6 by axis. Of two sites it is on the one that is lowest at a charge of −3, by 0.62 eV in PBEsol. Its other charges were started only there, and on another site its levels may differ.", "VASP then ran HSE06 on seven of the defect's structures and on the perfect cell, with the atoms held. Those are the states that were stable in r²SCAN or might become so, and the hybrid hasn't tested any other charge. The valence-band top is the perfect cell's highest level, moved by r²SCAN's step from its k-point to the true top, and the gap of 5.1 eV is HSE06's by our DFT code.", "A hybrid can put a charge's structures and spins in another order than r²SCAN does, and tends to favour bonds between anions. So any other one that r²SCAN had relaxed was to be repeated too, if by r²SCAN's differences of energy it would come within 0.2 eV of being stable in HSE06, or within 0.8 eV where it has more such bonds than r²SCAN's choice. That added one run, at a charge of +3. For the charge of +3, a state with one fewer such bond lies 0.06 eV below the first one that HSE06 ran, and takes its place. r²SCAN had put it about as low as its own choice.", "As the Fermi level rises through the gap, the defect's charge goes from +3 to +2, then +1, then −1, then −3. (+2/+1) lies 1.08 eV above the valence-band top and 4.06 eV below the conduction-band bottom. (+1/−1) lies 2.20 eV above the valence-band top and 2.94 eV below the conduction-band bottom. It takes more than one electron at once (negative U), and there the charge 0 lies 0.19 eV higher. (−1/−3) lies 3.27 eV above the valence-band top and 1.88 eV below the conduction-band bottom. It takes more than one electron at once (negative U), and there the charge −2 lies 0.33 eV higher.", "Counting from the valence-band top, the study from r²SCAN's energies, in the same gap, has (+2/+1) at 1.17 eV; (+1/0) at 2.07 eV; (0/−1) at 2.17 eV; (−1/−3) at 3.14 eV.", "At a charge of −3, one O atom nearby moves 1.0 Å away from the site, and then has 1 Ge at 1.76 Å, 1 Ga at 2.05 Å and 1 Sr at 2.47 Å, while 3 other O atoms move 0.6 to 0.8 Å. At a charge of −1, one O atom nearby moves 1.1 Å towards the site, and then has 1 O at 1.44 Å, while 3 other O atoms move 0.7 Å. At a charge of +1, one O atom nearby moves 2.0 Å, into the empty site, and then has 2 O at 1.41 to 1.49 Å. At a charge of +2, with one unpaired electron and 68% of the atoms' spin on one O, one O atom nearby moves 2.0 Å, into the empty site, and then has 2 O at 1.40 to 1.46 Å. At a charge of +3, one O atom nearby moves 2.0 Å, into the empty site, and then has 2 O at 1.35 to 1.64 Å, while 3 other O atoms move 1.0 to 1.3 Å, and 4 atoms have between them formed 2 O–O bonds of 1.35 to 1.42 Å.", "At a charge of −2, HSE06 leaves a force of 1.2 eV/Å, net of any in the perfect cell, on an atom of a localised state that misses being stable by 0.33 eV, so that state might gain up to some tenths of an eV by relaxing.", "At a charge of +3 at least one starting structure didn't settle, or rearranged the whole cell, and is left out. At a charge of −1 or above, the vacancy's holes can bond the anions around it in many ways. So further starting structures brought those anions together, or moved one towards the empty site. The most promising new structures, if any, were also relaxed in r²SCAN, and count where it finds them clearly lower. A still lower one isn't ruled out. That near the valence-band top, and at so high a charge, (+3/+2) may not lie in the gap at all, given the error of the correction for the cell's size.", "The study in r²SCAN has these doubts, which the hybrid hasn't tested. With the Fermi level at the valence-band top, Ge on Ga's site and a distant vacancy of Ge together may cost less, so there this vacancy may turn into such a pair.", "In the study in r²SCAN, the last hole at a charge of +3 is bound hardly more deeply, if at all, than one that traps itself in the perfect crystal, which gains 0.90 eV with its self-interaction avoided. So it may belong or pass to the host, and that charge may not be stable. HSE06 often makes so wide a gap too narrow, by a few tenths of an eV or, in the widest, by over 2 eV, so levels may lie further from one edge or both than is given, and one just inside the true gap may be missed.", "Separate calculations, on this crystal or similar ones, suggest that, at a charge of +3, +2 or +1, the vacancy may have a lower structure than this search found. So the values that this is estimated to change most aren't given, and others may be off by some tenths of an eV. The other values and notes are for the structures that were found, which may persist behind a barrier that wasn't calculated."]}, "run_times": {"this_property": ["Our DFT code, r²SCAN single point (52 atoms, 16 k-points): 18 s on 16 vCPUs (AMD EPYC).", "Our DFT code, HSE06 single point (52 atoms, 8 k-points): 2.4 min on 32 vCPUs (AMD EPYC).", "Our DFT code, r²SCAN single point with band energies (52 atoms, 36 k-points, bands at 4 k-points): 25 s on 16 vCPUs (AMD EPYC).", "Our DFT code, r²SCAN DFPT Γ-point phonons, permittivity and Born charges with their ground state (52 atoms, 16 k-points, further k-points of its own for the field's response): 5.2 min on 16 vCPUs (AMD EPYC).", "pydefect, finite-size charge corrections, 73 runs: 2 to 5 s each on 4 vCPUs (AMD EPYC), summing to 3.2 min.", "Its runs, timed or not, include those on the perfect crystal, and the semilocal search for the defect's structures."]}}